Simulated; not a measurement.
{"formula": "La5FeRe3O16", "space_group": "P-1", "property": "band gap", "method": {"name": "HSE06, without phonons or spin–orbit coupling", "program": "dft", "known_error": "In our tests on 44 magnetic insulators of 3d metals, HSE06 missed the measured gap, mostly an edge of absorption, by 0.7 eV on average, and was usually too wide."}, "notes": ["The least direct gap is taken within one spin.", "HSE06's band edges were sought on its k-mesh, at points where the ground state's bands lie at or near their edges, and where its own levels pointed to a narrower gap. So a place that symmetry doesn't fix is usually taken from those bands, and is only rough.", "Spin–orbit coupling, which is left out, may change this gap.", "An atomic sphere holds only a third to three quarters of a 4d or 5d ion's spin.", "Coordinates of k are in the reciprocal axes of the conventional cell.", "The remaining notes are on the crystal's structure and ground state.", "The magnetic orders were compared without spin–orbit coupling, which is strong on Re, and can change which is lowest.", "r²SCAN+U can choose the wrong magnetic order, or give one to a crystal that really has none."], "caution": "Some of these results are doubtful; see the notes after them.", "structure": {"cell": {"a": 5.638, "b": 5.635, "c": 10.271, "alpha": 93.43, "beta": 93.66, "gamma": 90.18}, "sites": [["La", "1a", 0, 0, 0], ["La", "2i", 0.0247, 0.5136, 0.698], ["La", "2i", 0.4959, 0.9677, 0.2946], ["Fe", "1h", 0.5, 0.5, 0.5], ["Re", "1b", 0, 0, 0.5], ["Re", "2i", 0.4446, 0.4449, 0.1037], ["O", "2i", 0.0738, 0.0725, 0.684], ["O", "2i", 0.1948, 0.6976, 0.5029], ["O", "2i", 0.2227, 0.2264, 0.1738], ["O", "2i", 0.2342, 0.7035, 0.1339], ["O", "2i", 0.283, 0.1798, 0.4646], ["O", "2i", 0.302, 0.7714, 0.8664], ["O", "2i", 0.306, 0.3099, 0.9359], ["O", "2i", 0.4539, 0.4546, 0.7032]], "relaxed_in": "r²SCAN+U (U = 2.5 eV on Fe)", "starting_structure": "a measured one from the Crystallography Open Database"}, "values": {"band_gap_eV": 1.45, "gap_type": "indirect", "valence_top_at": "zone-boundary point k = (0.5, 0.5, −0.5)", "conduction_bottom_at": "zone-boundary point k = (0, 0, 0.5)", "least_direct_gap_eV": 1.5, "least_direct_gap_at": "near k = (0.4, 0.39, −0.5)", "band_gap_with_spin_orbit_eV": null, "sizes_of_the_largest_moments_within_atomic_spheres_μB": {"Fe": 3.44, "Re": 0.88}}, "ground_state": {"method": "r²SCAN+U", "program": "dft", "energy_above_hull_meV_per_atom": 16, "band_gap_eV": 0.47, "band_gap_with_spin_orbit_eV": 0.49, "magnetic_order": "ferrimagnetic", "kind_of_order_is_decided_in_this_method": false}, "notes_on_the_results": {"notes": ["Both edges belong to the minority spin.", "HSE06 can hold up moments and open a false gap in a compound of a 4d or 5d metal that is really a metal, as many ruthenates and molybdates are.", "HSE06 with spin–orbit coupling isn't set up here for magnets. The change that the coupling makes in r²SCAN+U would leave a gap of 1.47 eV, but what it does to this partly filled shell there needn't hold in HSE06.", "The remaining notes are on the crystal's structure and ground state.", "The magnetic order is undecided, since the lowest states are too close to rank with confidence."]}, "run_times": {"this_property": ["HSE06 single point with band energies (25 atoms, 24 k-points, bands at 7 k-points, spin-polarised): 3.1 min on 16 vCPUs (AMD EPYC)."]}}